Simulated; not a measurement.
{"formula": "GaSnF4", "space_group": "C2/m", "property": "electric field gradients and quadrupole couplings", "method": {"name": "r²SCAN", "program": "dft", "known_error": "In our tests on 74 crystals, 83 quadrupole couplings of various elements lay typically 10% from the measured ones, and within 25% four times in five, though small ones can be far off."}, "notes": ["The gradients are for atoms at rest. Vzz is the tensor's principal value of largest size. A coupling is the size of eQVzz/h, for the isotope's tabulated quadrupole moment Q (Stone, IAEA, INDC(NDS)-0833, 2021). A site's number counts its element's sites in the structure's order.", "Spin–orbit coupling is left out, which can move the gradients at and beside Sn. In our tests it moved some heavy elements' by next to nothing, and Bi's in Bi₂Se₃ by over half.", "The remaining notes are on the crystal's structure and ground state.", "The gap of a halide in r²SCAN is typically 25 to 35% too narrow, by our tests."], "values": {"sites": {"Ga": {"Vzz_1e21_V_per_m2": -11.1, "asymmetry": 0.06, "Vzz_axis": "at 51° to its shortest bond (to F)", "isotope": "69Ga", "quadrupole_coupling_size_MHz": 45.8, "highest_NQR_line_MHz": 22.9}, "Sn": {"Vzz_1e21_V_per_m2": -14.5, "asymmetry": 0.41}, "F1": {"Vzz_1e21_V_per_m2": 14.6, "asymmetry": 0.27}, "F2": {"Vzz_1e21_V_per_m2": 11.5, "asymmetry": 0.24}, "F3": {"Vzz_1e21_V_per_m2": -6.17, "asymmetry": 0.3}, "F4": {"Vzz_1e21_V_per_m2": 12.7, "asymmetry": 0.12}}}, "structure": {"cell": {"a": 14.558, "b": 4.039, "c": 7.294, "beta": 116.92}, "sites": [["Ga", "4i", 0.0115, 0, 0.1753], ["Sn", "4i", 0.2409, 0, 0.764], ["F", "4i", 0.0876, 0, 0.7271], ["F", "4i", 0.1388, 0, 0.4056], ["F", "4i", 0.2751, 0, 0.1202], ["F", "4i", 0.4887, 0, 0.7911]], "relaxed_in": "r²SCAN", "starting_structure": "a calculated one from the Alexandria database"}, "ground_state": {"method": "r²SCAN", "program": "dft", "energy_above_hull_meV_per_atom": 126, "magnetic_order": "none"}, "notes_on_the_results": {"notes": ["By Löwdin's projections, Ga's p orbital along the axis of Vzz holds 0.59 electrons, and the two across it 0.33 each on average. These counts move charge from anions to cations, so they compare only between sites with like neighbours, and to about 0.03 electron. In our tests such counts followed large changes of a gradient, but not always those of about 10%."]}, "run_times": {"this_property": ["r²SCAN single point with electric field gradients (12 atoms, 200 k-points): 17 s on 4 vCPUs (AMD EPYC).", "r²SCAN single point (12 atoms, 200 k-points): 20 s on 4 vCPUs (AMD EPYC).", "Together these used 2.5 vCPU-minutes."]}}